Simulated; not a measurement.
{"formula": "C12H12N4S2", "space_group": "P2_1/c", "property": "spin–orbit splittings at the band edges", "method": {"name": "r²SCAN with spin–orbit coupling", "program": "dft", "known_error": "In our tests on 11 semiconductors with no atom heavier than tellurium, r²SCAN's split-off energies were typically 5% under the measured ones (in Carrier and Wei, arXiv:cond-mat/0403409), while its gaps are usually too narrow, and its spin splittings have had only one test against measurement (Sakano et al., arXiv:1205.3005)."}, "notes": ["The bands, and so the gap, were made self-consistent with spin–orbit coupling, with no atom moved.", "The crystal has an inversion, which with time reversal keeps every level twofold, so no band's spins are split.", "Coordinates of k are in the reciprocal axes of the conventional cell.", "The remaining notes are on the crystal's structure and ground state.", "In a crystal of molecules, the gap in r²SCAN+rVV10 was typically 35 to 45% narrower than by G₀W₀ in our tests."], "caution": "The crystal's structure or ground state is in some doubt; see the notes after the results.", "values": {"r²SCAN_gap_without_the_coupling_eV": 2.98, "r²SCAN_gap_with_the_coupling_eV": 2.98, "valence_top_at": "near k = (0.35, 0, 0.25)", "conduction_bottom_at": "Γ", "valence_spin_splitting_meV": 0, "valence_spin_splitting_coefficient_α_eV_Å": 0, "conduction_spin_splitting_meV": 0, "conduction_spin_splitting_coefficient_α_eV_Å": 0}, "structure": {"cell": {"a": 7.503, "b": 9.551, "c": 9.649, "beta": 117.94}, "sites": [["C", "4e", 0.0554, 0.0147, 0.4644], ["C", "4e", 0.2458, 0.5595, 0.9998], ["C", "4e", 0.2472, 0.5348, 0.7135], ["C", "4e", 0.2591, 0.0087, -0.0126], ["C", "4e", 0.2813, 0.151, 0.0208], ["C", "4e", 0.285, 0.1906, 0.1602], ["H", "4e", 0.0096, 0.0976, 0.3772], ["H", "4e", 0.2549, 0.5321, 0.3807], ["H", "4e", 0.2855, 0.6365, 0.0932], ["H", "4e", 0.2937, 0.2274, 0.9429], ["H", "4e", 0.3025, 0.2003, 0.6963], ["H", "4e", 0.3709, 0.0132, 0.5302], ["N", "4e", 0.2426, 0.5857, 0.5824], ["N", "4e", 0.2672, 0.0991, 0.2574], ["S", "4e", 0.2281, 0.6637, 0.8354]], "relaxed_in": "r²SCAN+rVV10", "starting_structure": "a measured one from the Crystallography Open Database"}, "ground_state": {"method": "r²SCAN+rVV10", "program": "dft", "energy_above_hull_meV_per_atom": 248, "magnetic_order": "none"}, "notes_on_the_results": {"notes": ["Without the coupling, neither edge is a threefold level that lies clear of the other bands, so no split-off energy is given.", "The remaining notes are on the crystal's structure and ground state.", "Its volume ends 7% smaller than in the measured structure from which it began. The calculation leaves out thermal and zero-point expansion.", "Another structure of this formula, a measured one (COD 4510572) in space group P2_1/c too, made of separate C₆H₆N₂S molecules, lies 61 meV per atom below the crystal."]}, "run_times": {"this_property": ["r²SCAN single point, 2 runs (60 atoms): 11 s (20 k-points) and 29 s (72 k-points) on 16 vCPUs (Intel Xeon).", "r²SCAN single point with band energies, 2 runs (60 atoms, 20 k-points): 20 s (bands at 16 k-points) and 56 s (bands at 68 k-points) on 16 vCPUs (Intel Xeon).", "r²SCAN+SOC single point with band energies (60 atoms, 20 k-points, with a search for the band edges over many further k-points): 41 s on 16 vCPUs (Intel Xeon).", "Together these used 42 vCPU-minutes."]}}